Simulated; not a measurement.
{"step": "H in the N vacancy → the vacancy + H on a nearby anion, in a cell of charge +2", "site": "a vacancy of N", "place": "1.4 Å into the amorphous Si₃N₄ from interface 2, the N face, (000-1), of GaN under Si₃N₄", "stack": "Si₃N₄ on the polar faces of GaN", "series": ["the reactions of one N vacancy (at N274, a vacancy of N) in a stack of Si₃N₄ on the polar faces of GaN, by the reagent", "the step H in the N vacancy → the vacancy + H on a nearby anion, in a cell of charge +2, at the N vacancy of amorphous Si₃N₄ in a stack of Si₃N₄ on the polar faces of GaN, by its depth at interface 2, the N face, (000-1), of GaN under Si₃N₄", "H in the N vacancy → the vacancy + H on a nearby anion, in a cell of charge +2, at the vacancy that N274 leaves in a stack of Si₃N₄ on the polar faces of Al₀.₂₅Ga₀.₇₅N, and in stacks of the same bonding, by the channel's share of Al"], "model": "The clean cell has 292 atoms and is 11.5 × 11.5 Å in the plane. It repeats 12 Å of GaN and 11 Å of amorphous Si₃N₄, with no vacuum. In the plane the GaN has r²SCAN's lattice constant (a = 3.184 Å). The film is one small network of about 3.0 g/cm³, which stands in for the glass. 10% of its atoms are H, which its band edges and permittivity leave out. Interface 1 has 13 Ga–N bonds to the film. Interface 2 has seven N–Si bonds to the film, with three threefold N atoms left unbonded to it. Both faces' bonding was chosen by counting electrons, to fill every bond and to offset the crystal's polarisation. In r²SCAN the highest filled level, which lies mostly on N in the film, is 0.4 eV over the channel's valence edge. The cell has one twofold N atom, five fourfold N atoms and one fivefold Si atom. The cell is one of 48 networks that were annealed by switching bonds under a model of springs, with 21 H atoms on chosen sorts of site. The learned potential PET-MAD relaxed the lowest, and r²SCAN chose among eight for a low energy, a clean gap, a small field in the channel and a usual density. The cell was aged until 47 anneals and pushes with PET-MAD proposed nothing that r²SCAN put 0.01 eV lower. r²SCAN then relaxed its atoms and its period. A real interface has many local structures, and this is only one.", "method": "Plane-wave PAW DFT in our DFT code, with waves that fade out about a cutoff of 510 eV and end at 561, the one k-point (¼, ¼, ¼) and 0.01 eV of Gaussian smearing. A model of springs sketched routes for this step, with its possible partners and the sides from which they meet. A learned potential followed those, and proposed 4 routes. The meta-GGA r²SCAN took a single point at each one's top, and relaxed the ends of the lowest 1, with all atoms free in a fixed lattice. It ran a climbing-image nudged elastic band of five inner images on 1 of them. That path dipped under an end, so it was run again from the dip. The screened hybrid HSE06 then relaxed that route's ends and band again. The values in the double range-separated hybrid HISS are single points on HSE06's structures. A charge's periodic images are removed by this study's own solution of Komsa and Pasquarello's model for layered dielectrics. In each structure that model's Gaussian charge was moved across the layers by its fitted dipole over that charge, and by 4 Å at most. The dipole was fitted again there, and that correction is the one used unless it gave a lower energy. A band edge is the bulk's in the same functional, lined up by the potential in its layer. Every functional's start, top and end were solved with a search for lower electronic states. This is one step at one site of one model, and another mechanism can be lower. The energies have no vibrations, tunnelling or temperature.", "known_errors": "Against 10 measured activation energies of H₂'s reaction with dangling bonds and of the H's loss, with zero-point terms, HSE06 was 0.35 eV off on average (16% of their size). That missed our marks, but beat predicting no change between like cases. The others' mean misses were: HISS 0.36 eV (17%), r²SCAN 0.39 eV (18%). At the Si and Ge of a channel, its barriers counted from H₂ in the gas were on average 0.33 eV too low (21%), and its energies to free an H atom 0.48 eV too high (18%). Some of the measured barriers count from H₂ dissolved in the oxide, which could move that first error by 0.1 eV (6%) either way. Those are all in Si, SiGe, SiC or SiO₂, and no other material's, passivant's or step's energy was checked. In 162 cases drawn at random, a wider search from another seed found a top over 0.1 eV lower in r²SCAN for 11, by up to 1.05 eV (65% of its barrier). In 124 cases, VASP's r²SCAN barrier on the same structures differed by 0.01 eV on average (0.9%).", "conventions": "The reaction energy is the end's less the start's. Each is this route's own local minimum, with the reactants or the products side by side, and their lowest form can lie well under it. Atoms keep their numbers in the clean stack, but for added ones and the site's own H, which follow those, and z runs across the layers. Each near atom is given in one periodic image, so a bond may cross the cell's edge. An IAO charge is an atom's charge in our DFT code's intrinsic atomic orbitals. This thin cell's gap is wider than the bulk's, so it can hold a carrier on atoms that it would leave in a thick layer.", "bonds_in_HSE06": {"broken": ["Si187–H293", "Si192–H293"], "formed": ["N1–H293", "Si187–Si192"]}, "barrier_eV": {"HSE06": 1.08, "HISS": 1.38, "r²SCAN": 1.03}, "reverse_barrier_eV": {"HSE06": 2.59, "HISS": 2.88, "r²SCAN": 2.4}, "reaction_energy_eV": {"HSE06": -1.52, "HISS": -1.5, "r²SCAN": -1.38}, "agreement_of_the_functionals": {"spread_of_the_barrier": "0.35 eV, or 32% of HSE06's barrier", "all_give_the_reaction_energy_one_sign": true}, "paths": {"HSE06": {"distance_along_it_angstrom": [0.0, 0.62, 1.24, 1.7, 2.21, 2.7, 3.11], "uncorrected_energy_eV": [0.0, 0.28, 1.07, -0.06, -1.19, -1.51, -1.55], "lengths_angstrom": {"N1–H293": [2.93, 2.46, 1.74, 1.19, 1.03, 1.02, 1.02], "Si187–Si192": [2.85, 2.76, 2.62, 2.51, 2.43, 2.4, 2.39], "Si187–H293": [1.65, 1.71, 1.99, 2.32, 2.64, 2.89, 2.99], "Si192–H293": [1.61, 1.73, 2.07, 2.38, 2.81, 3.2, 3.34], "N292–H293": [2.72, 2.72, 2.76, 2.88, 2.91, 2.91, 2.91]}}, "r²SCAN": {"distance_along_it_angstrom": [0.0, 0.62, 1.23, 1.67, 2.2, 2.56, 3.05], "uncorrected_energy_eV": [0.0, 0.28, 1.02, 0.07, -1.06, -1.33, -1.4], "lengths_angstrom": {"N1–H293": [2.92, 2.44, 1.75, 1.22, 1.03, 1.02, 1.02], "Si187–Si192": [2.85, 2.76, 2.61, 2.51, 2.43, 2.41, 2.39], "Si187–H293": [1.65, 1.71, 1.97, 2.29, 2.64, 2.82, 2.98], "Si192–H293": [1.61, 1.72, 2.08, 2.37, 2.82, 3.11, 3.33], "N292–H293": [2.72, 2.72, 2.74, 2.86, 2.9, 2.9, 2.91]}}}, "hydrogen's_vibrations_in_r²SCAN": {"moving_atoms_with_all_others_held": ["H293"], "harmonic_modes_per_cm": {"start": [861, 1262, 1783], "top": ["1215i", 1008, 1087], "end": [903, 939, 3303]}, "zero_point_energy_to_add_eV": {"barrier": {"H": -0.112, "D": -0.079}, "reverse_barrier": {"H": -0.189, "D": -0.134}, "reaction_energy": {"H": 0.077, "D": 0.054}}}, "rates": {"about": "Estimates as (kT/h) exp(−barrier/kT), with any zero-point term above, and with no entropy or tunnelling. They are for atoms that already lie as at that end, so the supply of a reactant isn't in them. A barrier under 0.15 eV has none, nor has a path with no top between its ends, or an end that is held or that lies over a dip. The isotope ratio is from the harmonic partition functions of the modes above. An error of 0.1 eV is a factor of 18 at 125 °C, and of 6 at 400 °C.", "forward at 125 °C": {"log10_per_second": {"HSE06": 0.7, "HISS": -3.1, "r²SCAN": 1.3}, "spread_in_decades": 4.4, "rate_over_that_with_D_for_every_moving_H": 2.6}, "forward at 400 °C": {"log10_per_second": {"HSE06": 5.9, "HISS": 3.7, "r²SCAN": 6.3}, "spread_in_decades": 2.6, "rate_over_that_with_D_for_every_moving_H": 1.8}, "reverse at 125 °C": {"log10_per_second": {"HSE06": -17.5, "HISS": -21.1, "r²SCAN": -15.1}, "spread_in_decades": 6.0, "rate_over_that_with_D_for_every_moving_H": 5.2}, "reverse at 400 °C": {"log10_per_second": {"HSE06": -4.8, "HISS": -7.0, "r²SCAN": -3.4}, "spread_in_decades": 3.6, "rate_over_that_with_D_for_every_moving_H": 2.7}}, "electrons_in_HSE06": {"gap of GaN, eV": 3.21, "start": {"iao_charges": {"H293": -0.15, "Si187": 1.39, "Si192": 1.35, "Si188": 1.48, "N292": -1.08}, "localised orbitals over the valence edge of GaN": [{"eV": 3.76, "spin": "both", "filling": 0.0, "largest_shares": {"H293": 0.13, "Si192": 0.12, "Si187": 0.09, "Si221": 0.04}}]}, "top": {"iao_charges": {"H293": 0.1, "Si187": 1.22, "Si192": 1.19, "Si188": 1.48, "N292": -1.09}, "localised orbitals over the valence edge of GaN": [{"eV": 3.19, "spin": "both", "filling": 0.0, "largest_shares": {"H293": 0.17, "Si192": 0.14, "Si187": 0.08, "N1": 0.07}}]}, "end": {"iao_charges": {"H293": 0.3, "Si187": 1.09, "Si192": 1.03, "Si188": 1.48, "N292": -1.09}}}, "ends_in_HSE06": {"start": [{"atom": "H293", "bonds_angstrom": {"Si192": 1.61, "Si187": 1.654}, "bond_angles_degrees": [121.7]}, {"atom": "Si187", "bonds_angstrom": {"H293": 1.654, "N292": 1.692, "N251": 1.701, "N258": 1.727}, "bond_angles_degrees": [96.8, 99.0, 108.7, 112.4, 112.7, 123.7]}, {"atom": "Si192", "bonds_angstrom": {"H293": 1.61, "N254": 1.675, "N2": 1.706, "N244": 1.741}, "bond_angles_degrees": [99.5, 106.0, 107.7, 110.8, 113.0, 118.2]}, {"atom": "Si188", "bonds_angstrom": {"N249": 1.673, "N259": 1.694, "N4": 1.748, "N7": 1.902}, "bond_angles_degrees": [95.7, 107.4, 108.5, 112.3, 115.7, 116.5]}, {"atom": "N292", "bonds_angstrom": {"Si187": 1.692, "Si220": 1.73, "Si216": 1.767}, "bond_angles_degrees": [103.8, 118.7, 136.4]}], "end": [{"atom": "H293", "bonds_angstrom": {"N1": 1.019}}, {"atom": "Si187", "bonds_angstrom": {"N251": 1.746, "N292": 1.752, "N258": 1.778, "Si192": 2.394}, "bond_angles_degrees": [91.3, 93.1, 104.9, 108.0, 120.1, 141.1]}, {"atom": "Si192", "bonds_angstrom": {"N254": 1.707, "N2": 1.766, "N244": 1.808, "Si187": 2.394}, "bond_angles_degrees": [93.4, 104.5, 104.7, 109.2, 111.7, 131.9]}, {"atom": "Si188", "bonds_angstrom": {"N249": 1.667, "N259": 1.69, "N4": 1.756, "N7": 1.901}, "bond_angles_degrees": [95.4, 107.1, 109.2, 111.0, 116.4, 116.6]}, {"atom": "N292", "bonds_angstrom": {"Si220": 1.721, "Si187": 1.752, "Si216": 1.776}, "bond_angles_degrees": [101.9, 118.0, 139.8]}]}, "near_atoms_in_HSE06_angstrom": {"start": {"H293": [-0.07, 0.74, -0.65], "N1": [0.25, -1.15, 1.57], "Si187": [-0.18, 0.15, -2.19], "Si192": [-1.0, 1.95, -0.14], "Ga16": [-1.06, 0.04, 2.14], "N2": [-0.66, 1.88, 1.53], "N251": [-1.76, -0.48, -2.05], "N292": [0.99, -1.05, -2.4], "Ga17": [1.94, -0.7, 2.25], "Si221": [-2.93, -0.17, -0.67], "N244": [-2.63, 1.62, -0.66], "H172": [-1.13, -2.22, -2.01], "N249": [3.16, -0.53, -0.57], "N258": [0.19, 1.59, -3.07], "N254": [-0.36, 3.34, -0.82], "Ga22": [-0.14, -2.88, 2.16], "Si220": [2.65, -0.63, -2.2], "Si188": [3.69, 0.75, 0.37], "Si216": [1.01, -2.82, -2.51], "N171": [-0.73, -2.97, -2.56], "N250": [2.67, 0.92, -2.87], "N256": [2.42, -3.01, -1.43], "Si226": [-2.35, -0.75, -3.78], "Si232": [1.59, 1.3, -4.12], "H182": [0.86, -0.8, -4.78], "N268": [3.8, -1.47, -3.12], "N181": [1.48, -0.09, -5.12]}, "top, those over 0.1 Å from the start": {"H293": [0.0, 0.0, 0.0], "N1": [0.23, -1.01, 1.4], "Si187": [-0.16, 0.14, -1.98], "Si192": [-0.94, 1.84, -0.15], "N258": [0.23, 1.55, -2.96], "Ga22": [-0.15, -2.82, 2.06]}, "end, those over 0.1 Å from the start": {"H293": [0.36, -1.15, 0.58], "Si187": [-0.21, 0.28, -1.98], "Si192": [-0.91, 1.81, -0.28], "N292": [0.95, -1.0, -2.26], "Ga17": [2.04, -0.68, 2.29], "H182": [0.76, -0.75, -4.8]}}, "run_times": ["r²SCAN relaxation in our DFT code (292 atoms): 60 s on 16 vCPUs (AMD EPYC).", "r²SCAN single point with a search for lower states in our DFT code, 4 runs (292 atoms): 124 to 802 s each on 16 vCPUs (AMD EPYC, Intel Xeon).", "sketches of the reaction's routes from a model of springs: 4 s on 2 vCPUs (AMD EPYC).", "searches for saddles and their ends with a learned potential, and not DFT (292 atoms): 55 s on one shared H100.", "r²SCAN single point in our DFT code, 4 runs (292 atoms): 45 to 191 s each on 16 vCPUs (AMD EPYC, AMD EPYC 9755, Intel Xeon).", "r²SCAN relaxation of a reaction's end in our DFT code, 4 runs (292 atoms): 97 to 276 s each on 16 vCPUs (AMD EPYC, Intel Xeon).", "r²SCAN elastic band in our DFT code, 2 runs (292 atoms): 924 to 1,641 s each on 16 vCPUs (Intel Xeon).", "HSE06 relaxation in our DFT code (292 atoms): 520 s on 16 vCPUs (AMD EPYC).", "HSE06 single point with a search for lower states in our DFT code (292 atoms): 599 s on 32 vCPUs (AMD EPYC).", "HSE06 relaxation of a reaction's end in our DFT code, 2 runs (292 atoms): 315 to 555 s each on 16 vCPUs (AMD EPYC, Intel Xeon).", "HSE06 elastic band in our DFT code (292 atoms): 3,380 s on 32 vCPUs (AMD EPYC 9755).", "HSE06 single point with a search for lower states in our DFT code, 3 runs (292 atoms): 42 to 53 s each on one H100.", "HISS single point with a search for lower states in our DFT code, 3 runs (292 atoms): 59 to 114 s each on one H100.", "HISS single point with a search for lower states in our DFT code (292 atoms): 620 s on 32 vCPUs (AMD EPYC).", "r²SCAN displacements of hydrogen in our DFT code, 3 runs (292 atoms): 193 to 951 s each on 16 vCPUs (AMD EPYC, Intel Xeon)."]}